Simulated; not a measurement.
{"formula": "Na3Pb2NbSe6", "space_group": "C2/m", "property": "Bader charges", "method": {"name": "r²SCAN+rVV10, with Bader's analysis of the density", "program": "our DFT code", "known_error": "In our tests on over 100 crystals, our DFT code's and VASP's mean charges of an element differed by 0.01 e in the median, and by about 0.3 e at most, in perchlorates, where our DFT code's match a calculation with all the electrons."}, "notes": ["Sites are numbered by element in the order of the structure's list, and are given only where an element's atoms differ by 0.05 e or more.", "A Bader charge is not an oxidation state: in a salt it's usually smaller, and in an alloy it also counts how the atoms share the space.", "Our own script averages the atoms' charges, and gives any maximum of the density on a bond between two like atoms of a non-metal or metalloid to those atoms.", "The values leave out spin–orbit coupling.", "The remaining notes are on the crystal's structure and ground state.", "Without spin–orbit coupling, the gap in r²SCAN+rVV10 of a compound of Pb, Bi or Po can be far wider than the real one, as it is in PbTe and Bi₂Te₃."], "structure": {"cell": {"a": 7.246, "b": 12.537, "c": 7.097, "beta": 110.3}, "sites": [["Na", "2a", 0, 0, 0], ["Na", "4g", 0, 0.3234, 0], ["Pb", "4h", 0, 0.165, 0.5], ["Nb", "2d", 0, 0.5, 0.5], ["Se", "4i", 0.2854, 0, 0.7298], ["Se", "8j", 0.225, 0.3519, 0.7313]], "relaxed_in": "r²SCAN+rVV10", "starting_structure": "a calculated one from the Alexandria database"}, "values": {"mean_charges_e": {"Na": 0.86, "Pb": 0.96, "Nb": 1.86, "Se": -1.06}, "charges_of_unlike_sites_e": {"Se1": -1.02, "Se2": -1.07}, "mean_basin_volumes_Å3": {"Na": 9.7, "Pb": 24.4, "Nb": 13.8, "Se": 35.1}}, "ground_state": {"method": "r²SCAN+rVV10", "program": "our DFT code", "energy_above_hull_meV_per_atom": 11, "magnetic_order": "none"}, "run_times": {"this_property": ["Our DFT code, r²SCAN+rVV10 single point with Bader charges (12 atoms, 150 k-points): 24 s on 16 vCPUs (Intel Xeon)."]}}